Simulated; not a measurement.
{"formula": "LaMgAu4In2", "space_group": "R-3m", "property": "relaxed structure and formation energy", "method": {"name": "r²SCAN", "program": "dft", "known_error": "On alloys and other crystals with few anions or none in our tests, it missed measured formation enthalpies by 0.05 eV per atom and volumes by 1.5% on average. Its competing phases and elements may have used any of our builds. Put on one zero, their energies agreed within 0.13 meV per atom in nine of ten, but about one magnetic run in fifty ended in another state."}, "notes": ["A learned potential took the relaxation's first steps, and DFT finished it. No distortion of lower symmetry was looked for, except any that an order of spins or orbitals brings, so the crystal may be unstable against one.", "The values with spin–orbit coupling rest on a further run, with no atom moved. All the others leave it out.", "The hull is built from a list of measured and predicted phases of these elements, in the same method. Most of those were relaxed by a learned potential and then loosely by DFT, which in a few left the potential's cell as it was.", "In our tests the cohesive energies of 22 transition metals missed by 0.4 eV per atom on average, and a compound carries its elements' errors in proportion.", "The states at the Fermi level are averaged over about 0.1 eV.", "A label such as Au1 counts that element's sites, in the structure's order.", "The formation energy is relative to double hcp La, hcp Mg, fcc Au and tetragonal In.", "Our list of phases has no other structure of this formula, so none was compared."], "values": {"formation_energy_eV_per_atom": -0.612, "energy_above_hull_meV_per_atom": 23, "cohesive_energy_eV_per_atom": 3.63, "band_gap_eV": 0.0, "states_at_fermi_level_per_eV_per_atom": 0.36, "unenhanced_sommerfeld_coefficient_mJ_per_K2_per_mol_of_atoms": 0.84, "density_g_per_cm3": 11.42, "volume_Å3_per_atom": 21.47, "magnetic_order": "none", "formation_energy_with_spin_orbit_eV_per_atom": -0.616, "band_gap_with_spin_orbit_eV": 0.0, "states_at_fermi_level_with_spin_orbit_per_eV_per_atom": 0.37, "dimensions_of_bonding": 3, "is_polar": false, "nearest_neighbours_Å": {"Au–In": 2.81, "Mg–Au": 2.82, "La–Au": 3.17}, "neighbours": {"La": "8 Au (6 at 3.17 and 2 at 3.72 Å) and 6 In at 3.65 Å", "Mg": "8 Au (6 at 2.82 and 2 at 2.87 Å) [cube]", "Au1": "3 Mg at 2.82 Å, 4 In (1 at 2.90 and 3 at 2.98 Å), 6 Au (3 at 3.16 and 3 at 3.39 Å) and 1 La at 3.72 Å", "Au2": "3 In at 2.81 Å, 1 Mg at 2.87 Å, 3 La at 3.17 Å and 3 Au at 3.39 Å", "In": "7 Au (3 at 2.81, 1 at 2.90 and 3 at 2.98 Å), 3 Mg at 3.41 Å and 3 La at 3.65 Å"}, "lowest_mixture_of_other_formulas": [{"formula": "La4Au10In3", "space_group": "Cmce", "share_of_atoms": 0.472, "formation_energy_eV_per_atom": -0.781, "structure_is_by_analogy": true}, {"formula": "MgAu", "space_group": "Pm-3m", "share_of_atoms": 0.25, "formation_energy_eV_per_atom": -0.61, "structure_is_from": "the Materials Project"}, {"formula": "AuIn2", "space_group": "Fm-3m", "share_of_atoms": 0.208, "formation_energy_eV_per_atom": -0.312, "structure_is_from": "the Materials Project"}, {"formula": "LaAu2In2", "space_group": "I4/mmm", "share_of_atoms": 0.069, "formation_energy_eV_per_atom": -0.7, "structure_is_from": "Alexandria"}], "energy_above_that_mixture_meV_per_atom": 23}, "structure": {"cell": {"a": 4.674, "c": 27.23}, "sites": [["La", "3a", 0, 0, 0], ["Mg", "3b", 0, 0, 0.5], ["Au", "6c", 0, 0, 0.1365], ["Au", "6c", 0, 0, 0.3947], ["In", "6c", 0, 0, 0.2431]], "relaxed_in": "r²SCAN", "before_relaxation": {"source": "a calculated one from the Alexandria database", "space_group": "R-3m", "cell": {"a": 4.74, "c": 27.04}, "sites": [["La", "3a", 0, 0, 0], ["Mg", "3b", 0, 0, 0.5], ["Au", "6c", 0, 0, 0.1361], ["Au", "6c", 0, 0, 0.3932], ["In", "6c", 0, 0, 0.2443]]}}, "notes_on_the_results": {"notes": ["No lower state came from starting with parallel spins."]}, "run_times": {"relaxation_and_ground_state": ["The learned potential PET-MAD, first guess at the structure, which DFT may not use (8 atoms): 42 s on 4 vCPUs (AMD EPYC).", "r²SCAN single point, 5 runs (8 atoms): from 9 s (50 k-points, spin-polarised) to 17 s (578 k-points) on 4 vCPUs (AMD EPYC), summing to 65 s.", "r²SCAN relaxation, 2 runs (8 atoms, 5 steps): 11 s (256 k-points) and 13 s (578 k-points) on 16 vCPUs (AMD EPYC).", "r²SCAN single point with band energies (8 atoms, 338 k-points, bands at 154 k-points): 9 s on 16 vCPUs (AMD EPYC).", "r²SCAN single point with density of states (8 atoms, 108 k-points, 864-point k-mesh for the density of states): 19 s on 4 vCPUs (AMD EPYC).", "r²SCAN+SOC single point with density of states (8 atoms, 108 k-points, 864-point k-mesh for the density of states): 19 s on 16 vCPUs (AMD EPYC).", "Together these used 22 vCPU-minutes."]}}